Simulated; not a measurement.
{"formula": "CeCoCr2O8", "space_group": "Cm", "property": "electric field gradients and quadrupole couplings", "method": {"name": "r²SCAN+U (U = 1 eV on Ce, 2.3 eV on Co and 1 eV on Cr)", "program": "dft", "known_error": "In our tests on 74 crystals, none a known magnet or with a U, 83 quadrupole couplings lay typically 10% from the measured ones, but small ones can be far off, and in four salts with nearly degenerate d orbitals Fe's Mössbauer splittings were mostly 1.6 to 3 times too large."}, "notes": ["The gradients are for atoms at rest. Vzz is the tensor's principal value of largest size. A coupling is the size of eQVzz/h, for the isotope's tabulated quadrupole moment Q (Stone, IAEA, INDC(NDS)-0833, 2021). A site's number counts its element's sites in the structure's order.", "Spin–orbit coupling is left out, which can move the gradients at and beside Ce. In our tests it moved some heavy elements' by next to nothing, and Bi's in Bi₂Se₃ by over half.", "The gradients are those of the magnetic state, whose order, uneven filling of the orbitals or slight distortion can give a site a gradient or an asymmetry that the structure's symmetry forbids. Where it makes a site's atoms differ, the largest is given. An NQR line leaves out the hyperfine field of that order, which would split it.", "The remaining notes are on the crystal's structure and ground state.", "In our tests on oxides, the gap in r²SCAN with a U missed measured ones by 0.5 eV on average, and was about as often too wide as too narrow.", "r²SCAN+U can choose the wrong magnetic order, or give one to a crystal that really has none.", "With a U, an order of the d orbitals can distort a crystal far more than it really does."], "caution": "Some of these results are doubtful; see the notes after them.", "structure": {"cell": {"a": 8.399, "b": 5.585, "c": 7.114, "beta": 92.79}, "sites": [["Ce", "2a", 0, 0, 0], ["Co", "2a", 0.0065, 0, 0.4869], ["Cr", "2a", 0.3782, 0, 0.7181], ["Cr", "2a", 0.6407, 0, 0.2667], ["O", "2a", 0.2459, 0, 0.5474], ["O", "2a", 0.2952, 0, 0.9216], ["O", "2a", 0.7297, 0, 0.0568], ["O", "2a", 0.7776, 0, 0.4388], ["O", "4b", 0.0264, 0.2454, 0.2687], ["O", "4b", 0.4888, 0.2487, 0.7086]], "relaxed_in": "r²SCAN+U (U = 1 eV on Ce, 2.3 eV on Co and 1 eV on Cr)", "starting_structure": "a calculated one from the Alexandria database"}, "values": {"sites": {"Ce": {"Vzz_1e21_V_per_m2": null}, "Co": {"Vzz_1e21_V_per_m2": -8.9, "asymmetry": 0.08, "Vzz_axis": "at 89° to its shortest bond (to O)", "isotope": "59Co", "quadrupole_coupling_size_MHz": 90.3, "highest_NQR_line_MHz": 19.3}, "Cr1": {"Vzz_1e21_V_per_m2": 1.84, "asymmetry": 0.31, "isotope": "53Cr", "quadrupole_coupling_size_MHz": 6.66, "highest_NQR_line_MHz": 3.38}, "Cr2": {"Vzz_1e21_V_per_m2": 9.93, "asymmetry": 0.18, "isotope": "53Cr", "quadrupole_coupling_size_MHz": 36.0, "highest_NQR_line_MHz": 18.1}, "O1": {"Vzz_1e21_V_per_m2": 3.12, "asymmetry": 0.08, "isotope": "17O", "quadrupole_coupling_size_MHz": 1.93, "highest_NQR_line_MHz": 0.579}, "O2": {"Vzz_1e21_V_per_m2": 2.48, "asymmetry": 0.47, "isotope": "17O", "quadrupole_coupling_size_MHz": 1.54, "highest_NQR_line_MHz": 0.443}, "O3": {"Vzz_1e21_V_per_m2": -4.12, "asymmetry": 0.93, "isotope": "17O", "quadrupole_coupling_size_MHz": 2.55, "highest_NQR_line_MHz": 0.683}, "O4": {"Vzz_1e21_V_per_m2": -5.18, "asymmetry": 0.55, "isotope": "17O", "quadrupole_coupling_size_MHz": 3.21, "highest_NQR_line_MHz": 0.914}, "O5": {"Vzz_1e21_V_per_m2": 4.16, "asymmetry": 0.32, "isotope": "17O", "quadrupole_coupling_size_MHz": 2.58, "highest_NQR_line_MHz": 0.757}, "O6": {"Vzz_1e21_V_per_m2": 4.42, "asymmetry": 0.19, "isotope": "17O", "quadrupole_coupling_size_MHz": 2.73, "highest_NQR_line_MHz": 0.814}}}, "ground_state": {"method": "r²SCAN+U", "program": "dft", "energy_above_hull_meV_per_atom": 129, "magnetic_order": "ferrimagnetic", "kind_of_order_is_decided_in_this_method": false}, "notes_on_the_results": {"notes": ["In 10²¹ V/m², Vzz comes out as −18.0 (asymmetry 0.54) at Ce. That isn't given as a value, since the f shell may be partly filled, and this calculation can't be relied on for which of its orbitals are filled.", "By Löwdin's projections, Co's d orbitals hold 7.19 electrons, and dxy + dx²−y² − (dxz + dyz)/2 − dz² is −0.37, with z along the axis of Vzz. These counts move charge from anions to cations, so they compare only between sites with like neighbours, and to about 0.03 electron. A positive imbalance makes Vzz more positive, but uneven p orbitals, which aren't counted, often outweigh it.", "Where the asymmetry is near 1, Vzz's sign and axis say little.", "The remaining notes are on the crystal's structure and ground state.", "The crystal's relaxation began in space group C2/m with 12 atoms in the primitive cell, and didn't keep that symmetry.", "The magnetic order is undecided, since the lowest states are too close to rank with confidence.", "Against the structure on which the magnetic orders were first compared, the lowest one's relaxation strains the crystal by up to 2.0% and shifts atoms by up to 0.11 Å.", "The electrons with a U may settle in several states, and this is the lowest that a search found in this cell."]}, "run_times": {"this_property": ["r²SCAN+U single point with electric field gradients (12 atoms, 240 k-points, spin-polarised): 49 s on 16 vCPUs (AMD EPYC).", "r²SCAN+U single point (12 atoms, 240 k-points, spin-polarised): 41 s on 16 vCPUs (AMD EPYC).", "Together these used 24 vCPU-minutes."]}}